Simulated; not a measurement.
{"formula": "TaNiIr2", "space_group": "P4/mmm", "property": "magnetocrystalline anisotropy and orbital moments", "method": {"name": "r²SCAN with spin–orbit coupling, in the projected form, by second variation, summed by tetrahedra, without the spins' canting", "program": "dft", "known_error": "On 20 ferromagnetic metals in our tests, given their measured structures and orders, it had the measured easy direction for 16 and the anisotropy constant within a factor of two for 10, but another order can reverse its sign. r²SCAN has no unique form for spins that can tilt. On 60 random magnets with small cells, in the DFT code but with smearing, older PAW data and coarser k-meshes, the spin–orbit part in its multicollinear form, which we trust less, differed from the projected form's by a median of 21%, and had the other sign for 6."}, "notes": ["With so heavy an element, second variation can be a third off a self-consistent result.", "The anisotropy is for 0 K, and includes the dipolar energy. We haven't tested the orbital moments against measurements.", "The remaining notes are on the crystal's structure and ground state.", "r²SCAN can give a metal moments that are too large, or that the real one lacks, and can choose the wrong order."], "structure": {"cell": {"a": 3.893, "c": 3.709}, "sites": [["Ta", "1a", 0, 0, 0], ["Ni", "1c", 0.5, 0.5, 0], ["Ir", "2e", 0, 0.5, 0.5]], "relaxed_in": "r²SCAN", "starting_structure": "a calculated one from the Alexandria database"}, "values": {"anisotropy_constant_MJ_per_m3": -0.4, "anisotropy_energy_meV_per_magnetic_atom": -0.14, "easy_plane_at_right_angles_to": "c", "direction_is_clear_of_the_k_point_error": true, "spin_magnetisation_T": 0.15, "orbital_moments_μB": {"spins along c": {"Ta": -0.004, "Ni": 0.019, "Ir": 0.029}, "spins along a": {"Ta": -0.007, "Ni": 0.001, "Ir": 0.038}}}, "ground_state": {"method": "r²SCAN", "program": "dft", "energy_above_hull_meV_per_atom": 38, "magnetic_order": "ferromagnetic"}, "notes_on_the_results": {"notes": ["Spin–orbit coupling is added to the collinear state by second variation. In r²SCAN the spin moments within atomic spheres are Ta −0.07, Ni 0.48, Ir 0.19 μB.", "The spins lie in the plane at right angles to c. Along c they cost 0.142 meV per magnetic atom more, so K = −0.40 MJ/m³, to within about 0.07 from the k-points and how they are summed.", "In meV per magnetic atom, the energy along a less that along c is made of −0.177 from spin–orbit coupling in second variation with smearing, +0.035 from removing the smearing and +0.001 from the dipolar fields between the atoms (without a sample's shape). Half the change in each element's spin–orbit energy is Ta −0.060, Ni +0.114, Ir −0.317. That splits what two elements cause together equally between them, and would add up to the first part if second order were exact. Here the shares add up to −0.263, which is far from it, so they are at best a rough guide to which element causes the anisotropy.", "Orbital moments are means over a site's atoms, projected on orthogonalised (Löwdin) atomic orbitals, in second variation, and positive where parallel to the atom's spin.", "The anisotropy field 2|K|/M would be 6.9 T, but no field, magnetic hardness or energy product is given as a value where μ₀M is under 0.2 T.", "The dipolar part is summed over the spin density of the run without spin–orbit coupling. It leaves out each atom's field on itself, taking an atom to be all the points that lie nearest to it.", "In its projected form, r²SCAN sees the spin density only along the direction that is being tested, so a tilt of the spins away from that direction has no exchange field. Symmetry lets the spins cant when they lie along some of these directions. The projected form leaves out the energy of that canting, which can exceed the whole anisotropy, and reverse its sign.", "The finest k-mesh has 18,522 points. The directions' energies are summed on it by tetrahedra, which have no smearing but converge more slowly with the k-mesh. The density, the spin and orbital moments and the elements' shares have a Gaussian smearing of 0.1 eV. The PAW data and the cutoff, of 627 eV, are the defaults of the DFT code."]}, "run_times": {"this_property": ["r²SCAN single point (4 atoms, 686 k-points, spin-polarised): 17 s on 4 vCPUs (Intel Xeon).", "NumPy and SciPy, dipolar sum over the spin density: 1 s on 4 vCPUs (Intel Xeon).", "r²SCAN single point with force-theorem magnetic anisotropy, continued from the converged state, 2 runs (4 atoms, 686 k-points, spin-polarised): 1.9 min (5,488-point k-mesh for the non-self-consistent bands) and 3.2 min (18,522-point k-mesh for the non-self-consistent bands) on 4 vCPUs (Intel Xeon).", "Together these used 21 vCPU-minutes."]}}